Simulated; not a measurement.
{"fragment": "Al(CH3)3I", "formula": "AlC3H9I", "face": "η₂-CuAl(001)", "about": "Part of a network of reactions for the thermal atomic layer deposition of CuAl on itself. The slab was cut from the crystal at rev-vdW-DF2's lattice (a = 12.064, b = 4.085, c = 6.914 Å), and is 11.3 Å thick, with its lowest 70% of atoms held and Al and Cu outermost. That cell is monoclinic, with β = 124.9°. In rev-vdW-DF2 it had the lowest surface energy of 43 endings of 6 low-index faces that aren't polar, each in its smallest cell, at chemical potentials midway between those of the film's equilibria with its two neighbouring solids. In rev-vdW-DF2's tests of this slab with Cl, CO and an adatom, a finer k-mesh than the energies' moved an energy of adsorption by up to 0.02 eV (1.6%), a wider cell (where the site was the same) by 0.01 eV (1.1%), and more held layers by 0.05 eV (3.6%), where the percentages are of those energies' mean size. The film is taken to be this form of the crystal, though it may grow in another, or be amorphous.", "method": "Plane-wave PAW DFT. rev-vdW-DF2 made the structures and vibrations, from starts that learned potentials proposed, and r²SCAN+rVV10, optB88-vdW and RPBE are single points on those structures. optB88-vdW is close kin to rev-vdW-DF2, so their agreement shows little, and RPBE has no dispersion, so it binds large fragments too weakly. A star marks what is adsorbed. Each fragment is alone in its cell on a clean face, where a film that grows is crowded and rough. Energies are electronic, with no zero-point energy unless they say so. The slab is Al60Cu55, with its lowest 80 atoms held, in a cell of 1.23 nm² by 30 Å, with a dipole correction. Its k-mesh is 2×2 shifted for structures and 3×3 shifted for energies, which are extrapolated from a Gaussian smearing of 0.2 eV. Each energy had a search for lower electronic states. rev-vdW-DF2's also tested for a magnet, and the other methods have spin only where it found one. Free molecules and solids were relaxed in rev-vdW-DF2 too, in cells and meshes of their own, and each method has one cutoff for them and the slab. Atoms count as bonded within 1.22 times the sum of their covalent radii plus 0.1 Å, and hollows of different stacking aren't told apart. Wavenumbers are with the slab held still, so by the reduced mass the stretch of a bond to one of its atoms is too low, by up to about half where that atom is much the lighter.", "search": "The learned potential PET-MAD relaxed 112 starts, which were made by docking it at random sites. It then tried 96 changes to the lowest. Another learned potential relaxed 144 more starts. DFT relaxed 5 of the proposed structures.", "known_errors": ["Against 9 binding energies of H, O and small molecules on Ru, Rh and Ir, derived from measurements, the mean absolute error was 0.33 eV (29% of the mean size) in rev-vdW-DF2, 0.49 (43%) in r²SCAN+rVV10, 0.33 (29%) in optB88-vdW and 0.29 (25%) in RPBE. In rev-vdW-DF2, all of them were too strong. RPBE's error is mostly that of NH₃ and two alkanes, which it binds too weakly or not at all. In rev-vdW-DF2, 7 differences between them of over 0.2 eV (0.61 on average) were 25% off, and 100% had the right sign. So rev-vdW-DF2 missed our pass mark (0.2 eV and 25%, with differences under 50% off and 85% right in sign). Trends between faces are barely tested. No measured case had a halogen, a precursor or a large ligand, or was on Mo or a compound.", "In all 26 whole reactions that were checked against tabulated enthalpies (of metal halides, carbonyls and RuO₄), all four methods put the way from the gaseous precursor to the film too far uphill, by a mean 1.6 to 1.9 eV a molecule (47% to 57% of the mean size). Their spread doesn't show this error, and how it's shared among the steps is unknown.", "A random 75 early fragments were searched again, about three times as hard and from another seed. In rev-vdW-DF2 that found a state over 0.1 eV lower (3% of a mean formation energy) in 6 of them, by at most 0.8 eV. The larger ones among them had had about 50 to 65 starts on PET-MAD, where later ones have 112."], "first_starts_that_became_something_else_on_PET-MAD": {"Al(CH3)3* + I*": 48, "Al(CH3)2I* + CH3*": 17, "Al(CH3)I* + 2 CH3*": 1}, "formation_energy_eV": {"reaction": "Al(solid) + 3 CH4(g) + HI(g) → Al(CH3)3I* + 2 H2(g)", "rev-vdW-DF2": -0.71, "r²SCAN+rVV10": -0.78, "optB88-vdW": -1.06, "RPBE": 0.45, "range": "1.51 eV, 201% of their mean size (0.35 eV without RPBE)", "signs": "differ, but only by RPBE's"}, "in_rev-vdW-DF2": {"bonded": "C to 1 Al; I to 1 Al", "bonds_to_the_slab_Å": {"C6–Al(s)": [2.08], "I14–Al(s)": [2.87]}, "own_bonds_Å": {"Al1–C2": 1.96, "Al1–C6": 2.23, "Al1–C10": 1.96, "Al1–I14": 2.71}, "bader_charge_e": -0.78, "bader_charges_e": {"Al1": 2.23, "C2": -0.73, "C6": -0.91, "C10": -0.72, "I14": -0.74}, "work_function_eV": {"clean": 4.09, "with_it": 4.05}, "largest_move_of_a_slab_atom_Å": 0.27, "poses_and_their_eV_above_it_on_the_structures_mesh": [["C to 1 Al; I to 1 Al", 0.0], ["C to 1 Al; I to 1 Al", 0.03], ["C to 1 Al; I to 1 Al", 0.06], ["C to 1 Al; I to 1 Al", 0.08]], "structure_Å": "Al1 0.00 0.00 3.95; C2 -0.29 1.94 3.96; H3 -1.35 2.18 4.13; H4 0.01 2.41 3.01; H5 0.29 2.43 4.77; C6 -1.08 -0.86 2.20; H7 -0.55 0.05 1.87; H8 -0.49 -1.71 2.55; H9 -2.07 -0.72 2.64; C10 -0.24 -1.21 5.48; H11 0.41 -0.92 6.32; H12 -1.28 -1.18 5.84; H13 -0.01 -2.26 5.22; I14 2.41 -0.51 2.83; Al(s) -1.35 -1.47 0.24; Al(s) 2.04 0.16 0.06"}, "run_times": ["a search for a fragment's poses with the learned potential PET-MAD (129 atoms): 996 s on 16 vCPUs (AMD EPYC).", "relaxations with a learned potential, and not DFT (129 atoms): 36 s on one shared H100.", "rev-vdW-DF2 relaxation of a slab, 6 runs (115 to 129 atoms): 109 to 560 s each on 16 vCPUs (AMD EPYC, Intel Xeon).", "rev-vdW-DF2 single point on a slab, with a search for lower electronic states, 3 runs (115 to 129 atoms): 36 to 726 s each on 16 vCPUs (AMD EPYC, Intel Xeon).", "r²SCAN+rVV10 single point on a slab, with a search for lower electronic states, 2 runs (115 to 129 atoms): 228 to 658 s each on 16 vCPUs (AMD EPYC, Intel Xeon).", "optB88-vdW single point on a slab, with a search for lower electronic states, 2 runs (115 to 129 atoms): 135 to 181 s each on 16 vCPUs (Intel Xeon).", "RPBE single point on a slab, with a search for lower electronic states, 2 runs (115 to 129 atoms): 85 to 116 s each on 16 vCPUs (AMD EPYC, Intel Xeon).", "rev-vdW-DF2 force constants of an adsorbate by finite differences in the DFT code, 3 runs (129 atoms): 608 to 1,472 s each on 16 vCPUs (AMD EPYC, Intel Xeon)."]}